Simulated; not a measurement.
{"formula": "CrRh2Ir", "space_group": "Ama2", "property": "orbital make-up of the electronic states", "method": {"name": "r²SCAN, with Löwdin's projections of the states", "program": "our DFT code", "known_error": "In our tests on 61 crystals, our DFT code and VASP agreed within 0.05 eV on a centre and 1 point on a share nine times in ten, but another choice of orbitals often changes a share by 10 to 60% of itself, and typically moves a centre by 0.1 eV, or by 0.3 for an early metal's d and 0.7 for a metal's p."}, "notes": ["Our DFT code projects the states on free atoms' orbitals, made orthogonal by Löwdin's method, and our own script averages over energy, so counts and shares are approximate.", "A shell's centre is the mean energy of the middle 80% of its filled states, over all its element's atoms, and its marks are the means around their 10% and 90% points. Its count includes its share of the bonds, so a formally empty shell has one too.", "Energies are from the Fermi level, and states are counted down to −12 eV, or −17 for Cr 3d. A shell may have gaps between its marks, so its centre is a mean and needn't be a level. Weight in a distant band can pull a mark far out, and the centre too.", "Densities of states are of both spins, and are converged to about 5%, except beside narrow peaks and in dips. Those at the Fermi level are averaged over about 0.1 eV, so beside a steep edge they take in its tail.", "The rest of the states lies in shells that aren't named, such as most elements' outer s, or in no orbital, as between the atoms. Most metals' empty p shells aren't projected on, so their neighbours' counts and shares take in part of that weight.", "These states are calculated without spin–orbit coupling, which would split Ir 5d.", "The remaining notes are on the crystal's structure and ground state.", "r²SCAN puts the magnetic metals Cr, Fe and Co too low in energy beside many of their compounds, so one that has been made can seem unstable, most of all where that element is among its competing phases.", "r²SCAN can give a metal moments that are too large, or that the real one lacks, and can choose the wrong order."], "caution": "The crystal's structure or ground state is in some doubt; see the notes after the results.", "structure": {"cell": {"a": 4.299, "b": 9.343, "c": 5.406}, "sites": [["Cr", "4b", 0.25, 0.1663, 0], ["Rh", "4b", 0.25, 0.1684, 0.5002], ["Rh", "4b", 0.25, 0.4159, 0.2516], ["Ir", "4b", 0.25, 0.4157, 0.7475]], "relaxed_in": "r²SCAN", "starting_structure": "a calculated one from the Open Quantum Materials Database"}, "values": {"filled_shells": {"Cr 3d": {"electrons_per_atom": 4.9, "centre_eV": -2.45, "lower_mark_eV": -5.3, "upper_mark_eV": -0.6}, "Rh 4d": {"electrons_per_atom": 8.2, "centre_eV": -3.26, "lower_mark_eV": -5.7, "upper_mark_eV": -0.9}, "Ir 5d": {"electrons_per_atom": 7.8, "centre_eV": -3.73, "lower_mark_eV": -6.0, "upper_mark_eV": -1.0}}, "states_at_the_fermi_level_per_eV_per_atom": 0.92, "mean_states_per_eV_per_atom_in_ranges_from_the_fermi_level": {"−1.5 to 0 eV": 1.03, "−0.3 to 0 eV": 0.92, "0 to 0.3 eV": 1.01, "0 to 1.5 eV": 0.95}, "shares_at_the_fermi_level_percent": {"Rh 4d": 47, "Cr 3d": 28, "Ir 5d": 19, "the rest": 6}, "states_at_the_fermi_level_per_eV_per_atom_of_its_element": {"Cr 3d": 1.05, "Rh 4d": 0.86, "Ir 5d": 0.69}}, "ground_state": {"method": "r²SCAN", "program": "our DFT code", "energy_above_hull_meV_per_atom": 25, "magnetic_order": "antiferromagnetic"}, "notes_on_the_results": {"notes": ["Within 1.5 eV of the Fermi level the density of states, per eV and atom and averaged over about 0.1 eV, is highest (1.41) at −1.15 eV. Within 1.5 eV of the Fermi level it is lowest (0.34) at +1.30 eV.", "The remaining notes are on the crystal's structure and ground state.", "In its magnetic order, a distortion shifts atoms by up to 0.02 Å, which is averaged out in the structure that is given."]}, "run_times": {"this_property": ["Our DFT code, r²SCAN single point with density of states (16 atoms, 256 k-points, 1,568-point k-mesh for the density of states, spin-polarised): 3.9 min on 16 vCPUs (AMD EPYC)."]}}